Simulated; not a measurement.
{"formula": "Rb2Mn(HPO4)(H2PO4)F2", "space_group": "P2_1", "property": "magnetic ground state among collinear orders", "method": {"name": "r²SCAN+U (U = 1.7 eV on Mn)", "program": "dft", "known_error": "On oxides and halides with a U in our tests, it told rightly whether a magnet has a net moment or is an antiferromagnet in 158 of 184, missed measured ordered moments by 0.3 μB on average, and gave an order to 10 of 11 that really have none. Its competing phases and elements may have used any of our builds. Put on one zero, their energies agreed within 0.13 meV per atom in nine of ten, but about one magnetic run in fifty ended in another state."}, "notes": ["The moments are spins alone, and a site's is that within a sphere whose radius is about 0.4 of its atom's shortest bond.", "In our tests on oxides, the gap in r²SCAN with a U missed measured ones by 0.5 eV on average, and was about as often too wide as too narrow."], "caution": "Some of these results are doubtful; see the notes after them.", "structure": {"cell": {"a": 7.401, "b": 7.879, "c": 8.584, "beta": 114.71}, "sites": [["Rb", "2a", 0.1312, 0, 0.4426], ["Rb", "2a", 0.1349, 0.8265, 0.9397], ["Mn", "2a", 0.4996, 0.1606, 0.2476], ["H", "2a", 0.022, 0.658, 0.2526], ["H", "2a", 0.2891, 0.3765, 0.5659], ["H", "2a", 0.2889, 0.4488, 0.0596], ["P", "2a", 0.3168, 0.2954, 0.8637], ["P", "2a", 0.3249, 0.5224, 0.3696], ["O", "2a", 0.1561, 0.1774, 0.7436], ["O", "2a", 0.1629, 0.6426, 0.244], ["O", "2a", 0.2066, 0.428, 0.9349], ["O", "2a", 0.21, 0.3943, 0.4376], ["O", "2a", 0.4159, 0.3886, 0.7641], ["O", "2a", 0.422, 0.4336, 0.2679], ["O", "2a", 0.477, 0.2066, 0.0195], ["O", "2a", 0.4792, 0.6164, 0.5228], ["F", "2a", 0.2323, 0.1081, 0.1631], ["F", "2a", 0.233, 0.7147, 0.6651]], "relaxed_in": "r²SCAN+U (U = 1.7 eV on Mn)", "starting_structure": "a calculated one from the Materials Project"}, "values": {"magnetic_order": "ferromagnetic", "kind_of_order_is_decided_in_this_method": false, "net_moment_μB_per_formula_unit": 4.0, "magnetisation_T": 0.21, "site_moments_μB": {"Mn": 3.28}, "list_of_orders": [{"order": "spins opposed in none of the Mn–Mn pairs at 5.80 Å, none at 5.85 Å and all at 7.40 Å", "energy_meV_per_magnetic_atom": 0.0}, {"order": "parallel spins", "energy_meV_per_magnetic_atom": 0}, {"order": "spins opposed in all of the Mn–Mn pairs at 5.80 Å, none at 5.85 Å and all at 7.40 Å", "energy_meV_per_magnetic_atom": 1.4}, {"order": "spins opposed in all of the Mn–Mn pairs at 5.80 Å, none at 5.85 Å and none at 7.40 Å", "energy_meV_per_magnetic_atom": 1.5}]}, "ground_state": {"method": "r²SCAN+U", "program": "dft", "energy_above_hull_meV_per_atom": 0}, "notes_on_the_results": {"notes": ["By their coarse meshes of k-points, the list's energies can be several meV off.", "The magnetic order is undecided, since the lowest states are too close to rank with confidence. One of them has opposed spins and no net moment, and the values are for another.", "This is the lowest state found from ten collinear starts. The list's distances and energies, per Mn, are from rougher runs with fewer k-points, on the structure relaxed from parallel spins. With the full k-points, and relaxed only where that promised a gain, the best other state lies within 0.1 meV per Mn of it. The gap depends on the order: in r²SCAN+U and on the same k-points, another state, with opposed spins and no net moment, has a gap that is 0.06 eV wider. In the rougher runs, an opposed order at +1.7 meV per Mn has a gap in r²SCAN+U that is 0.13 eV wider than parallel spins'. The list leaves out further states, from +1.6 up.", "The electrons with a U may settle in several states, and this is the lowest that a search found in this cell."]}}